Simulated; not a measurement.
{"formula": "La9Ni5O19", "space_group": "Fmm2", "property": "band gap", "method": {"name": "HSE06, without phonons or spin–orbit coupling", "program": "dft", "known_error": "In our tests on 44 magnetic insulators of 3d metals, HSE06 missed the measured gap, mostly an edge of absorption, by 0.7 eV on average, and was usually too wide."}, "notes": ["Whether the gap is direct is judged in the zone of the magnetic cell, which is twice as large as the crystal's primitive cell and folds its bands.", "HSE06 can hold up moments and open a false gap in a compound that is really a metal, as many with one d electron or a mixed valence are.", "The remaining notes are on the crystal's structure and ground state.", "r²SCAN+U can choose the wrong magnetic order, or give one to a crystal that really has none."], "values": {"band_gap_eV": 1.4, "gap_type": "indirect", "least_direct_gap_eV": 1.72, "sizes_of_the_largest_moments_within_atomic_spheres_μB": {"Ni": 1.64, "O": 0.19}}, "structure": {"cell": {"a": 5.441, "b": 27.926, "c": 12.404}, "sites": [["La", "4a", 0, 0, 0], ["La", "8c", 0, 0.0906, 0.4573], ["La", "8c", 0, 0.1042, 0.7362], ["La", "8c", 0, 0.1993, 0.2372], ["La", "8c", 0, 0.2018, 0.9632], ["Ni", "4a", 0, 0, 0.6105], ["Ni", "8c", 0, 0.0986, 0.1069], ["Ni", "8c", 0, 0.199, 0.5946], ["O", "4a", 0, 0, 0.4477], ["O", "8b", 0.25, 0.25, 0.1097], ["O", "8c", 0, 0.0825, 0.9209], ["O", "8c", 0, 0.1149, 0.2755], ["O", "8c", 0, 0.1908, 0.7749], ["O", "8c", 0, 0.2118, 0.4216], ["O", "16e", 0.2335, 0.0497, 0.617], ["O", "16e", 0.2488, 0.1475, 0.581]], "relaxed_in": "r²SCAN+U (U = 2.4 eV on Ni)", "starting_structure": "a calculated one from the Materials Project"}, "ground_state": {"method": "r²SCAN+U", "program": "dft", "energy_above_hull_meV_per_atom": 66, "band_gap_eV": 0.41, "magnetic_order": "antiferromagnetic"}, "notes_on_the_results": {"notes": ["The remaining notes are on the crystal's structure and ground state.", "Against the structure on which the magnetic orders were first compared, the lowest one's relaxation shifts atoms by up to 0.07 Å."]}, "run_times": {"this_property": ["HSE06 single point with band energies (66 atoms, 9 k-points, bands at 3 k-points, spin-polarised): 1.7 min on 32 vCPUs (AMD EPYC)."]}}